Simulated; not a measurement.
{"formula": "AlF3", "space_group": "Im-3", "property": "Bader charges", "method": {"name": "r²SCAN, with Bader's analysis of the density", "program": "our DFT code", "known_error": "In our tests on over 100 crystals, our DFT code's and VASP's mean charges of an element differed by 0.01 e in the median, and by about 0.3 e at most, in perchlorates, where our DFT code's match a calculation with all the electrons."}, "notes": ["A Bader charge is not an oxidation state: in a salt it's usually smaller, and in an alloy it also counts how the atoms share the space.", "Our own script averages the atoms' charges, and gives any maximum of the density on a bond between two like atoms of a non-metal or metalloid to those atoms.", "The remaining notes are on the crystal's structure and ground state.", "The gap of a halide in r²SCAN is typically 25 to 35% too narrow, by our tests."], "values": {"mean_charges_e": {"Al": 2.66, "F": -0.89}, "mean_basin_volumes_Å3": {"Al": 3.0, "F": 13.5}}, "structure": {"cell": {"a": 7.064}, "sites": [["Al", "8c", 0.25, 0.25, 0.25], ["F", "24g", 0, 0.2125, 0.2829]], "relaxed_in": "r²SCAN", "starting_structure": "a calculated one from the Open Quantum Materials Database"}, "ground_state": {"method": "r²SCAN", "program": "our DFT code", "energy_above_hull_meV_per_atom": 0, "magnetic_order": "none"}, "run_times": {"this_property": ["Our DFT code, r²SCAN single point with Bader charges (16 atoms, 6×6×6 k-mesh): 7 s on 4 vCPUs (AMD EPYC)."]}}